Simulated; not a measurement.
{"formula": "Rb3NaW2O8", "space_group": "P-3m1", "property": "band gap under pressure", "method": {"name": "r²SCAN, from cells of slightly less and more volume with the shape and atoms relaxed, at 0 K", "program": "dft", "known_error": "In our tests of r²SCAN on nine mostly stiff crystals without moments, the gap's dE/d ln V was on average 1.0 eV from the measured one and its dE/dP 7 meV per GPa, though a soft crystal's error per GPa can be many times that."}, "notes": ["The slopes leave out spin–orbit coupling, which can change them.", "The remaining notes are on the crystal's structure and ground state.", "In a wide-gap oxide of Ti, V, Nb, Ta, Mo or W, the gap in r²SCAN is typically 0 to 15% below the measured edge of absorption, by our tests."], "values": {"gap_slope_with_pressure_meV_per_GPa": 114, "gap_slope_with_log_volume_eV": -3.31, "least_direct_gap_slope_with_log_volume_eV": -3.38, "hydrostatic_bulk_modulus_GPa": 29.0}, "structure": {"cell": {"a": 6.148, "c": 7.902}, "sites": [["Rb", "1a", 0, 0, 0], ["Rb", "2d", "1/3", "2/3", 0.3422], ["Na", "1b", 0, 0, 0.5], ["W", "2d", "1/3", "2/3", 0.7778], ["O", "2d", "1/3", "2/3", 0.0018], ["O", "6i", 0.1771, 0.8229, 0.6958]], "relaxed_in": "r²SCAN", "starting_structure": "a calculated one from the Materials Project"}, "ground_state": {"method": "r²SCAN", "program": "dft", "energy_above_hull_meV_per_atom": 1, "band_gap_eV": 5.58, "band_gap_with_spin_orbit_eV": 5.58, "magnetic_order": "none"}, "notes_on_the_results": {"notes": ["With 2% less and more volume (steps of 0.02 in ln V), and the shape and atoms relaxed, the pressure changes by +0.61 and −0.55 GPa, which is a bulk modulus of 29.0 GPa. Each 1% of volume changes a by 0.37% and c by 0.26%.", "The r²SCAN gap changes by +66 meV when squeezed and by −66 meV when stretched, so dE/d ln V is −3.31 eV and dE/dP is 114.1 meV per GPa.", "The least direct gap changes by +68 meV when squeezed and by −67 meV when stretched, so its dE/d ln V is −3.38 eV and its dE/dP is 116.5 meV per GPa."]}, "run_times": {"this_property": ["r²SCAN relaxation in a fixed cell, 5 runs (14 atoms, 144 k-points): from 8 s (1 step) to 32 s (5 steps) on 16 vCPUs (AMD EPYC), summing to 80 s.", "r²SCAN single point with band energies, 3 runs (14 atoms, 36 k-points, bands at 35 k-points): 11 to 12 s each on 4 vCPUs (AMD EPYC), summing to 34 s.", "Together these used 24 vCPU-minutes."]}}